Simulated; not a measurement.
{"formula": "NaBr", "space_group": "Fm-3m", "property": "sound speeds, the Debye temperature, and rough estimates of the thermal conductivity", "method": {"name": "Christoffel's equation for sound, starting from the crystal as relaxed in MS2", "program": "VASP 6.6.1", "run_in": "MS2", "by_quantity": ["Debye temperature, longitudinal speed of sound, transverse speed of sound: MS2, from the elastic constants"], "in_general": "The elastic constants, from strained cells in the ground state's own method, give the speeds and the Debye temperature. Cahill's model gives the conductivity of a glass, and Slack's formula a rough one for the crystal, with no scattering calculated and the anharmonicity guessed from Poisson's ratio. In our test on 51 measured crystals, with r²SCAN's elastic constants, Slack's was typically off by a factor of 2.6, either way. The ground state's own program gives the stresses. Our own scripts fit the elastic constants to them, and apply the published formulas."}, "structure": {"cell": {"a": 5.919}, "sites": [["Na", "4a", 0, 0, 0], ["Br", "4b", 0.5, 0.5, 0.5]], "relaxed_in": "MS2", "starting_structure": "a measured one from the Crystallography Open Database"}, "values": {"longitudinal_sound_speed_of_a_polycrystal_in_km/s": 3.55, "shear_sound_speed_of_a_polycrystal_in_km/s": 2.04, "Debye_mean_of_the_sound_speeds_in_km/s": 2.26, "highest_sound_speed_in_any_direction_in_km/s": 3.82, "lowest_sound_speed_in_any_direction_in_km/s": 1.84, "acoustic_impedance_of_a_polycrystal_in_MRayl": 11.7, "Debye_temperature_from_the_elastic_constants_in_K": 227, "least_lattice_thermal_conductivity_at_300_K_by_Cahill's_model_in_W/(m_K)": 0.47, "lattice_thermal_conductivity_at_300_K_by_Slack's_formula_in_W/(m_K)": 5.2}, "notes_on_the_results": {"notes": ["Sound, from the elastic constants by VASP's MS2: in a polycrystal 3.55 km/s lengthwise and 2.04 in shear, from a bulk modulus of 23.2 GPa, a shear modulus of 13.8 GPa and a density of 3.30 g/cm³. Its acoustic impedance is 11.7 MRayl.", "The three waves' speeds in km/s are 3.82, 1.84 and 1.84 along a. Over all directions they range from 1.84 to 3.82.", "Debye temperature: 227 K, from a mean speed of 2.26 km/s, which is over the single crystal's directions and weights the slowest waves most.", "Cahill's model gives 0.47 W/(m K) at 300 K for the conductivity that its lattice would have as a glass, which is roughly the least that it could have.", "Slack's formula gives 5.2 W/(m K) at 300 K, for 2 atoms in the primitive cell and a Grüneisen parameter of 1.51, which is only guessed from Poisson's ratio, 0.25. No scattering of phonons was calculated."]}, "run_times": {"this_calculation": ["The learned potential PET-OMat, finite-difference Hessian to precondition DFT's relaxation, 2 runs (2 atoms): 1 s each on 4 vCPUs (AMD EPYC).", "VASP, MS2 relaxation in a fixed cell for the elastic constants, 2 runs (2 atoms, 7×7×7 k-mesh, 1 step): 55 to 56 s each on 4 vCPUs (AMD EPYC).", "Together these used 7.5 vCPU-minutes."]}}